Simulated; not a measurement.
{"formula": "Sc5HfP6", "space_group": "C2/m", "property": "electric field gradients and quadrupole couplings", "method": {"name": "r²SCAN", "program": "dft", "known_error": "In our tests on 74 crystals, 83 quadrupole couplings of various elements lay typically 10% from the measured ones, and within 25% four times in five, though small ones can be far off."}, "notes": ["The gradients are for atoms at rest. Vzz is the tensor's principal value of largest size. A coupling is the size of eQVzz/h, for the isotope's tabulated quadrupole moment Q (Stone, IAEA, INDC(NDS)-0833, 2021). A site's number counts its element's sites in the structure's order.", "Spin–orbit coupling is left out, which can move the gradients at and beside Hf. In our tests it moved some heavy elements' by next to nothing, and Bi's in Bi₂Se₃ by over half."], "caution": "Some of these results are doubtful; see the notes after them.", "values": {"sites": {"Sc1": {"Vzz_1e21_V_per_m2": 0.62, "asymmetry": 0.67, "Vzz_axis": "towards a neighbouring P", "isotope": "45Sc", "quadrupole_coupling_size_MHz": 3.28, "highest_NQR_line_MHz": 0.669}, "Sc2": {"Vzz_1e21_V_per_m2": -0.35, "asymmetry": 0.02, "Vzz_axis": "at 16° to its shortest bond (to P)", "isotope": "45Sc", "quadrupole_coupling_size_MHz": 1.86, "highest_NQR_line_MHz": 0.399}, "Sc3": {"Vzz_1e21_V_per_m2": -0.19, "asymmetry": 0.02, "Vzz_axis": "at 55° to its shortest bond (to P)", "isotope": "45Sc", "quadrupole_coupling_size_MHz": 1.02, "highest_NQR_line_MHz": 0.219}, "Hf": {"Vzz_1e21_V_per_m2": 0.22, "asymmetry": 0.99, "isotope": "177Hf", "quadrupole_coupling_size_MHz": 17.9, "highest_NQR_line_MHz": 3.44}, "P1": {"Vzz_1e21_V_per_m2": -0.12, "asymmetry": 0.86}, "P2": {"Vzz_1e21_V_per_m2": -0.11, "asymmetry": 0.15}}}, "structure": {"cell": {"a": 6.487, "b": 11.233, "c": 6.488, "beta": 109.44}, "sites": [["Sc", "2a", 0, 0, 0], ["Sc", "4g", 0, 0.3326, 0], ["Sc", "4h", 0, 0.1665, 0.5], ["Hf", "2d", 0, 0.5, 0.5], ["P", "4i", 0.2522, 0, 0.7487], ["P", "8j", 0.2482, 0.3346, 0.7486]], "relaxed_in": "r²SCAN", "starting_structure": "a calculated one from the Alexandria database"}, "ground_state": {"method": "r²SCAN", "program": "dft", "energy_above_hull_meV_per_atom": 0, "magnetic_order": "none"}, "notes_on_the_results": {"notes": ["At Hf, P1 and P2, a coarser mesh of k-points may change the gradient by up to a quarter, or by 0.04 × 10²¹ V/m² where it is small.", "Where the asymmetry is near 1, Vzz's sign and axis say little."]}, "run_times": {"this_property": ["r²SCAN single point with electric field gradients, 2 runs (12 atoms): 13 s (8×8×8 k-mesh) and 22 s (840 k-points) on 16 vCPUs (AMD EPYC)."]}}